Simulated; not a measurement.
{"material": "amorphous Mg₀.₅Y₀.₅O₀.₉₁N₀.₂₃ on monolayer WS₂", "family": "amorphous insulators on monolayer channels", "design": {"channel": "WS2", "host": "Y", "guest": "Mg", "share": 0.5, "nitrogen": 0.2}, "what": "one cell of amorphous Mg₀.₅Y₀.₅O₀.₉₁N₀.₂₃", "formula": "Mg26Y26N12O47", "method": "Quenched from the melt with the learned potential PET-MAD, which also gave the vibrations, and relaxed with its cell in r²SCAN (our DFT code). The gap with vibrations is from one snapshot, so its difference from the gap at rest is noisy. A gap is at Γ. It passes over one filled level for every 20 anions, and up to as many empty ones that are spread over fewer than ten atoms. The optical permittivity is from r²SCAN in VASP.", "check_against_measurements": {"summary": "This method failed its check, against 20 barriers for holes by photoemission on MoS₂ and WS₂ of one or more layers. A change of insulator was 1.31 eV off (root mean square), where 0.5 was allowed and predicting no change gives 1.28. The values were 1.0 eV off, and the worst, one each of TiO₂ and ZnO, 2.5 eV. Three changes of channel on silica were 0.95 eV off, against 0.57. Six conduction edges by internal photoemission were from 0.4 eV too low to 1.4 eV too high. These figures are from before hydrogen was tethered to the anions in the melt. The channel's gap, which the barrier for electrons subtracts, is unchecked, as are the density, the permittivity and the bonds.", "properties": {}}, "caveats": ["By our own rule, a cell is partly crystallised if its cations' strongest Bragg peak is over half a perfect crystal's. Glassy ones have 0.15 to 0.4 of it, and some lie between.", "The hybrid's gaps of these glasses can miss those of real films by about 2 eV either way. Silica's is 9.9 eV against a measured 8.9 (Afanas'ev and Stesmans, 2000)."], "quench_ps": 14.1, "partly_crystallised": false, "density_g_cm3": 4.058, "optical_permittivity_zz": 3.937, "gap_ev": {"r2scan": 2.384, "hse06": 3.069, "dielectric_dependent_pbe0": 3.813, "dielectric_dependent_pbe0_with_vibrations": 3.892}, "cations": {"Mg": {"anions_around": 3.923, "median_bond_angstrom": 2.019}, "Y": {"anions_around": 5.923, "median_bond_angstrom": 2.293}}, "largest_force_left_ev_angstrom": 0.035, "structure_from_learned_potential": {"lattice_angstrom": [[11.611, 0.0, 0.0], [0.0, 11.611, 0.0], [0.0, 0.0, 11.611]], "sites_fractional": [["O", 0.4624, 0.1451, 0.9212], ["O", 0.5004, 0.1876, 0.2036], ["O", 0.7954, 0.9594, 0.9939], ["Mg", 0.8715, 0.6554, 0.1511], ["O", 0.7482, 0.8665, 0.4588], ["Y", 0.4067, 0.81, 0.9726], ["Mg", 0.4248, 0.3528, 0.6049], ["O", 0.281, 0.8492, 0.5181], ["Y", 0.4873, 0.0087, 0.7914], ["Y", 0.9016, 0.4028, 0.2046], ["Y", 0.0681, 0.088, 0.9249], ["O", 0.3401, 0.3774, 0.2633], ["N", 0.7207, 0.0417, 0.2181], ["N", 0.1665, 0.6872, 0.7031], ["O", 0.07, 0.8958, 0.8864], ["Y", 0.9031, 0.8141, 0.9465], ["Mg", 0.5375, 0.5102, 0.8292], ["Y", 0.7566, 0.9589, 0.6364], ["O", 0.903, 0.1655, 0.8686], ["Y", 0.6388, 0.4156, 0.4072], ["O", 0.3531, 0.125, 0.6837], ["Mg", 0.9566, 0.2608, 0.74], ["Mg", 0.326, 0.7748, 0.6652], ["Mg", 0.6744, 0.2029, 0.1571], ["O", 0.7061, 0.2358, 0.9898], ["O", 0.2612, 0.3203, 0.5165], ["O", 0.1696, 0.5121, 0.1434], ["Y", 0.8168, 0.4716, 0.6267], ["Mg", 0.8129, 0.5672, 0.8821], ["Y", 0.1704, 0.1601, 0.623], ["N", 0.0137, 0.7347, 0.0973], ["O", 0.5133, 0.8798, 0.2303], ["Mg", 0.4902, 0.3609, 0.1825], ["O", 0.004, 0.3437, 0.0466], ["N", 0.4238, 0.3817, 0.7805], ["O", 0.2396, 0.1551, 0.2377], ["Y", 0.8216, 0.702, 0.3981], ["N", 0.3292, 0.6704, 0.2629], ["Mg", 0.5487, 0.2919, 0.9303], ["N", 0.7246, 0.7059, 0.2287], ["O", 0.7904, 0.3453, 0.4974], ["Mg", 0.351, 0.0006, 0.5568], ["N", 0.2664, 0.6603, 0.9584], ["O", 0.834, 0.5065, 0.0503], ["O", 0.9963, 0.7732, 0.5061], ["Y", 0.3659, 0.5281, 0.3853], ["Mg", 0.5572, 0.0351, 0.2811], ["Mg", 0.6689, 0.7845, 0.8221], ["Mg", 0.1087, 0.6507, 0.5426], ["O", 0.4998, 0.7337, 0.438], ["O", 0.133, 0.4709, 0.8456], ["O", 0.687, 0.5713, 0.756], ["Y", 0.6503, 0.5533, 0.1037], ["O", 0.5349, 0.5142, 0.2686], ["Mg", 0.8836, 0.201, 0.4768], ["Mg", 0.8635, 0.0359, 0.1243], ["O", 0.7411, 0.7076, 0.9652], ["O", 0.2276, 0.077, 0.4629], ["Y", 0.6598, 0.8561, 0.1031], ["Y", 0.0857, 0.5857, 0.9934], ["O", 0.1566, 0.8483, 0.2971], ["O", 0.0061, 0.2587, 0.578], ["Y", 0.1811, 0.3207, 0.159], ["Y", 0.0897, 0.3922, 0.4683], ["Mg", 0.1201, 0.3291, 0.9171], ["Mg", 0.7987, 0.0047, 0.3696], ["Y", 0.297, 0.5451, 0.7944], ["O", 0.7188, 0.3548, 0.2333], ["N", 0.5156, 0.4412, 0.0212], ["O", 0.9574, 0.6522, 0.8489], ["O", 0.0364, 0.3019, 0.3043], ["Y", 0.0128, 0.8262, 0.698], ["O", 0.5156, 0.6902, 0.0845], ["Mg", 0.7484, 0.0948, 0.8946], ["Y", 0.3512, 0.844, 0.3365], ["O", 0.1775, 0.5559, 0.4262], ["O", 0.6638, 0.0773, 0.7442], ["Y", 0.3573, 0.112, 0.0803], ["O", 0.5719, 0.8876, 0.9236], ["O", 0.9409, 0.5696, 0.2897], ["O", 0.8353, 0.8461, 0.7621], ["Y", 0.3561, 0.2017, 0.3804], ["Y", 0.1287, 0.6535, 0.2669], ["O", 0.4875, 0.4958, 0.5266], ["N", 0.4852, 0.0253, 0.445], ["Mg", 0.5956, 0.1428, 0.5227], ["N", 0.3434, 0.8812, 0.8021], ["Mg", 0.577, 0.8766, 0.4787], ["O", 0.0592, 0.9934, 0.6354], ["O", 0.1161, 0.2226, 0.7898], ["O", 0.4488, 0.6463, 0.7433], ["O", 0.8783, 0.4062, 0.7991], ["O", 0.5181, 0.2795, 0.4735], ["Mg", 0.3367, 0.2332, 0.8345], ["Mg", 0.5407, 0.7016, 0.2696], ["Y", 0.1276, 0.8907, 0.1171], ["Mg", 0.0672, 0.1273, 0.2682], ["O", 0.7551, 0.0989, 0.5059], ["Mg", 0.2014, 0.7932, 0.8512], ["O", 0.3049, 0.9328, 0.0751], ["Y", 0.5708, 0.6483, 0.5988], ["O", 0.7229, 0.5789, 0.4976], ["O", 0.6044, 0.8419, 0.6566], ["Y", 0.0948, 0.9362, 0.4553], ["Y", 0.3627, 0.567, 0.1018], ["Mg", 0.8557, 0.3177, 0.9503], ["O", 0.9945, 0.521, 0.5859], ["N", 0.0314, 0.053, 0.1112], ["Mg", 0.0401, 0.5553, 0.7433], ["N", 0.2364, 0.2302, 0.995], ["O", 0.9628, 0.0614, 0.3848]]}, "structure_after_r2scan": {"lattice_angstrom": [[11.577, -0.171, -0.044], [-0.171, 11.641, -0.135], [-0.044, -0.135, 11.736]], "sites_fractional": [["O", 0.4642, 0.1521, 0.928], ["O", 0.5044, 0.1986, 0.2057], ["O", 0.7945, 0.9416, 0.0056], ["Mg", 0.8727, 0.663, 0.1614], ["O", 0.7465, 0.8556, 0.4683], ["Y", 0.3948, 0.8289, 0.0065], ["Mg", 0.4173, 0.3622, 0.5982], ["O", 0.2817, 0.867, 0.5127], ["Y", 0.4806, 0.0113, 0.801], ["Y", 0.9022, 0.4105, 0.1981], ["Y", 0.0851, 0.0846, 0.9291], ["O", 0.3389, 0.3874, 0.2553], ["N", 0.7154, 0.0359, 0.2285], ["N", 0.1686, 0.6975, 0.6998], ["O", 0.0631, 0.8923, 0.8822], ["Y", 0.8874, 0.7979, 0.9289], ["Mg", 0.5376, 0.476, 0.831], ["Y", 0.746, 0.9479, 0.6481], ["O", 0.911, 0.1421, 0.8673], ["Y", 0.6405, 0.4152, 0.4069], ["O", 0.3586, 0.1184, 0.6845], ["Mg", 0.9584, 0.2372, 0.7385], ["Mg", 0.3077, 0.8029, 0.6594], ["Mg", 0.6832, 0.2011, 0.1782], ["O", 0.7307, 0.211, 0.0129], ["O", 0.2614, 0.3306, 0.5066], ["O", 0.1624, 0.5157, 0.1435], ["Y", 0.8252, 0.4448, 0.6276], ["Mg", 0.8062, 0.5437, 0.8727], ["Y", 0.1833, 0.175, 0.6223], ["N", 0.0078, 0.7369, 0.0909], ["O", 0.462, 0.9258, 0.1834], ["Mg", 0.4932, 0.3692, 0.1772], ["O", 0.0083, 0.3529, 0.036], ["N", 0.3923, 0.3961, 0.7644], ["O", 0.2352, 0.1621, 0.2318], ["Y", 0.8277, 0.6995, 0.4083], ["N", 0.3279, 0.6738, 0.2571], ["Mg", 0.5813, 0.2682, 0.9634], ["N", 0.7254, 0.7175, 0.2308], ["O", 0.7753, 0.3234, 0.4978], ["Mg", 0.3623, 0.0183, 0.5427], ["N", 0.2627, 0.6696, 0.9706], ["O", 0.8365, 0.5199, 0.0561], ["O", 0.003, 0.7803, 0.497], ["Y", 0.3671, 0.5399, 0.3835], ["Mg", 0.547, 0.0416, 0.2775], ["Mg", 0.5925, 0.7632, 0.8389], ["Mg", 0.1046, 0.6555, 0.5397], ["O", 0.4959, 0.7271, 0.4263], ["O", 0.1415, 0.4827, 0.8423], ["O", 0.6892, 0.5143, 0.741], ["Y", 0.6512, 0.5704, 0.0817], ["O", 0.5404, 0.5118, 0.267], ["Mg", 0.8846, 0.1927, 0.479], ["Mg", 0.857, 0.0387, 0.1274], ["O", 0.7165, 0.6871, 0.9371], ["O", 0.2368, 0.0922, 0.4574], ["Y", 0.6522, 0.8679, 0.1117], ["Y", 0.0741, 0.5816, 0.9932], ["O", 0.1651, 0.8568, 0.2905], ["O", 0.006, 0.2647, 0.5776], ["Y", 0.1748, 0.3241, 0.1521], ["Y", 0.089, 0.398, 0.4649], ["Mg", 0.1292, 0.3364, 0.9045], ["Mg", 0.7937, 0.9934, 0.3788], ["Y", 0.3063, 0.571, 0.7983], ["O", 0.7307, 0.3507, 0.2455], ["N", 0.5338, 0.4284, 0.0126], ["O", 0.9482, 0.6342, 0.8469], ["O", 0.0345, 0.3095, 0.2998], ["Y", 0.0275, 0.8475, 0.6941], ["O", 0.5123, 0.6983, 0.0953], ["Mg", 0.7589, 0.0706, 0.9036], ["Y", 0.3578, 0.8466, 0.3354], ["O", 0.1786, 0.5641, 0.4236], ["O", 0.6634, 0.0611, 0.7665], ["Y", 0.3522, 0.1171, 0.0834], ["O", 0.5612, 0.8948, 0.9429], ["O", 0.9404, 0.5763, 0.2924], ["O", 0.8555, 0.8534, 0.7516], ["Y", 0.351, 0.2212, 0.37], ["Y", 0.13, 0.6595, 0.2647], ["O", 0.4856, 0.5004, 0.5242], ["N", 0.5008, 0.0123, 0.4409], ["Mg", 0.6072, 0.1469, 0.5066], ["N", 0.3565, 0.8635, 0.8113], ["Mg", 0.5759, 0.862, 0.4875], ["O", 0.0772, 0.0082, 0.6269], ["O", 0.1181, 0.2168, 0.7898], ["O", 0.4925, 0.6331, 0.7823], ["O", 0.8797, 0.3781, 0.7997], ["O", 0.5145, 0.2784, 0.4716], ["Mg", 0.3499, 0.2503, 0.8457], ["Mg", 0.5531, 0.6822, 0.274], ["Y", 0.1091, 0.8992, 0.1185], ["Mg", 0.0608, 0.137, 0.2681], ["O", 0.7611, 0.0865, 0.5204], ["Mg", 0.2032, 0.8005, 0.8645], ["O", 0.2585, 0.9617, 0.0261], ["Y", 0.5863, 0.6287, 0.6162], ["O", 0.7324, 0.568, 0.5025], ["O", 0.5964, 0.8238, 0.6599], ["Y", 0.1019, 0.9463, 0.4488], ["Y", 0.3544, 0.5703, 0.1017], ["Mg", 0.8712, 0.2913, 0.9465], ["O", 0.9977, 0.5222, 0.5841], ["N", 0.0237, 0.0654, 0.1121], ["Mg", 0.0488, 0.5639, 0.7392], ["N", 0.2416, 0.2412, 0.994], ["O", 0.9617, 0.0613, 0.3827]]}, "run_times": ["r²SCAN and HSE06 on the channel in our DFT code, 2 runs (3 to 12 atoms): 22 to 28 s each on 16 vCPUs (AMD EPYC, Intel Xeon).", "melt, quench and vibrations of the glass with PET-MAD, 6 runs (111 atoms): 2,197 to 2,276 s each on 4 vCPUs (AMD EPYC).", "r²SCAN relaxation of the glass in our DFT code, 6 runs (111 atoms): 124 to 615 s each on 16 vCPUs (AMD EPYC, Intel Xeon).", "levels of the glass in our DFT code, once with HSE06 and twice with dielectric-dependent PBE0, 6 runs (111 atoms): 266 to 409 s each on 16 vCPUs (AMD EPYC).", "melt and quench of the film with PET-MAD, 16 runs (136 atoms): 1,553 to 2,861 s each on 4 vCPUs (AMD EPYC).", "relaxation of the sheet on the film with PET-MAD and D3, 16 runs (172 atoms): 192 to 574 s each on 4 vCPUs (AMD EPYC, Intel Xeon).", "r²SCAN+rVV10 relaxation of the stack in our DFT code, 16 runs (172 atoms): 74 to 234 s each on 16 vCPUs (AMD EPYC)."]}